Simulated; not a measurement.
{"series": "Co(C2H5)Cl*, on the clean faces of conductors", "what_changes": "the face", "about": "These values are gathered from the members' own records, and the series may have further members that aren't given here. A pair of members is compared in the methods that have both. The methods disagree on it if two put it in opposite orders, each by more than any stated margin, and it's otherwise too close to tell if one is within that margin. Signs are counted likewise. A percentage is null where the mean size is within the margin. Agreement between methods doesn't show that they're right.", "quantities": [{"quantity": "the energy of Co(solid) + 2 CH4(g) + HCl(g) → Co(C2H5)Cl* + 2 H2(g), in eV", "methods_and_checks": ["Plane-wave PAW DFT. rev-vdW-DF2 made the structures and vibrations, from starts that learned potentials proposed, and r²SCAN+rVV10, optB88-vdW and RPBE are single points on those structures. optB88-vdW is close kin to rev-vdW-DF2, so their agreement shows little, and RPBE has no dispersion, so it binds large fragments too weakly. A star marks what is adsorbed. Each fragment is alone in its cell on a clean face, where a film that grows is crowded and rough. Energies are electronic, with no zero-point energy unless they say so. Against 9 binding energies of H, O and small molecules on Ru, Rh and Ir, derived from measurements, the mean absolute error was 0.33 eV (29% of the mean size) in rev-vdW-DF2, 0.49 (43%) in r²SCAN+rVV10, 0.33 (29%) in optB88-vdW and 0.29 (25%) in RPBE. In rev-vdW-DF2, all of them were too strong. RPBE's error is mostly that of NH₃ and two alkanes, which it binds too weakly or not at all. In rev-vdW-DF2, 7 differences between them of over 0.2 eV (0.61 on average) were 25% off, and 100% had the right sign. So rev-vdW-DF2 missed our pass mark (0.2 eV and 25%, with differences under 50% off and 85% right in sign). Trends between faces are barely tested. No measured case had a halogen, a precursor or a large ligand, or was on Mo or a compound. In all 26 whole reactions that were checked against tabulated enthalpies (of metal halides, carbonyls and RuO₄), all four methods put the way from the gaseous precursor to the film too far uphill, by a mean 1.6 to 1.9 eV a molecule (47% to 57% of the mean size). Their spread doesn't show this error, and how it's shared among the steps is unknown."], "members": [{"member": "Co(0001)", "rev-vdW-DF2": 0.49, "r²SCAN+rVV10": 0.31, "optB88-vdW": 0.39, "RPBE": 1.64}, {"member": "CoAl(110)", "note": "It has a moment, but r²SCAN+rVV10 would make the whole slab a magnet. So that method ran without spin, and its energy includes rev-vdW-DF2's change with spin, of -0.36 eV. It had the program's warning on its electronic state: unconfirmed state. The solid metal has r²SCAN+rVV10's own change with spin, which is larger than rev-vdW-DF2's. So no energy against it is given in that method where the surface takes rev-vdW-DF2's.", "rev-vdW-DF2": 0.71, "optB88-vdW": 0.58, "RPBE": 1.45}], "agreement": {"margin": 0.05, "all methods but RPBE": {"on_each_member's_sign": {"agree": 2, "disagree": 0}, "on_each_pair's_order": {"agree": 1, "disagree": 0}}, "all methods": {"on_each_member's_sign": {"agree": 2, "disagree": 0}, "on_each_pair's_order": {"agree": 0, "disagree": 1}}, "optB88-vdW against rev-vdW-DF2": {"on_each_member's_sign": {"agree": 2, "disagree": 0}, "on_each_pair's_order": {"agree": 1, "disagree": 0}, "mean_difference": -0.115, "mean_absolute_difference_as_percent_of_the_mean_size": 19.2, "mean_absolute_difference_in_changes_between_members_as_percent_of_their_mean_size": 13.6}, "RPBE against rev-vdW-DF2": {"on_each_member's_sign": {"agree": 2, "disagree": 0}, "on_each_pair's_order": {"agree": 0, "disagree": 1}, "mean_difference": 0.945, "mean_absolute_difference_as_percent_of_the_mean_size": 157.5, "mean_absolute_difference_in_changes_between_members_as_percent_of_their_mean_size": 186.4}}}]}